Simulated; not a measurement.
{"formula": "Ca2NiRuSn4", "space_group": "Amm2", "property": "Bader charges", "method": {"name": "r²SCAN, with Bader's analysis of the density", "program": "our DFT code", "known_error": "In our tests on over 100 crystals, our DFT code's and VASP's mean charges of an element differed by 0.01 e in the median, and by about 0.3 e at most, in perchlorates, where our DFT code's match a calculation with all the electrons."}, "notes": ["Sites are numbered by element in the order of the structure's list, and are given only where an element's atoms differ by 0.05 e or more.", "A Bader charge is not an oxidation state: in a salt it's usually smaller, and in an alloy it also counts how the atoms share the space.", "Our own script averages the atoms' charges, and gives any maximum of the density on a bond between two like atoms of a non-metal or metalloid to those atoms.", "Electrons between the atoms, as in an electride, count as an atom's unless the density has a maximum there.", "The values leave out spin–orbit coupling."], "values": {"mean_charges_e": {"Ca": 1.36, "Ni": -0.7, "Ru": -1.07, "Sn": -0.24}, "charges_of_unlike_sites_e": {"Sn1": -0.29, "Sn2": -0.19}, "mean_basin_volumes_Å3": {"Ca": 14.1, "Ni": 17.6, "Ru": 23.1, "Sn": 26.4}}, "structure": {"cell": {"a": 7.398, "b": 4.285, "c": 11.003}, "sites": [["Ca", "2a", 0, 0, 0], ["Ca", "2b", 0.5, 0, 0.1276], ["Ni", "2a", 0, 0, 0.2758], ["Ru", "2b", 0.5, 0, 0.8522], ["Sn", "4c", 0.1976, 0, 0.7091], ["Sn", "4c", 0.2934, 0, 0.4154]], "relaxed_in": "r²SCAN", "starting_structure": "a calculated one from the Open Quantum Materials Database"}, "ground_state": {"method": "r²SCAN", "program": "our DFT code", "energy_above_hull_meV_per_atom": 5, "magnetic_order": "none"}, "run_times": {"this_property": ["Our DFT code, r²SCAN single point with Bader charges (8 atoms, 540 k-points): 50 s on 4 vCPUs (AMD EPYC)."]}}